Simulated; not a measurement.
{"formula": "Cu2AgAu6", "space_group": "C2/m", "property": "orbital make-up of the electronic states", "method": {"name": "r²SCAN, with Löwdin's projections of the states", "program": "our DFT code", "known_error": "In our tests on 61 crystals, our DFT code and VASP agreed within 0.05 eV on a centre and 1 point on a share nine times in ten, but another choice of orbitals often changes a share by 10 to 60% of itself, and typically moves a centre by 0.1 eV, or by 0.3 for an early metal's d and 0.7 for a metal's p."}, "notes": ["Our DFT code projects the states on free atoms' orbitals, made orthogonal by Löwdin's method, and our own script averages over energy, so counts and shares are approximate.", "A shell's centre is the mean energy of the middle 80% of its filled states, over all its element's atoms, and its marks are the means around their 10% and 90% points. Its count includes its share of the bonds, so a formally empty shell has one too.", "Energies are from the Fermi level, and states are counted down to −12 eV. A shell may have gaps between its marks, so its centre is a mean and needn't be a level. Weight in a distant band can pull a mark far out, and the centre too.", "Densities of states are of both spins, and are converged to about 5%, except beside narrow peaks and in dips. Those at the Fermi level are averaged over about 0.1 eV, so beside a steep edge they take in its tail.", "These states are calculated without spin–orbit coupling, which would split Au 5d."], "caution": "Some of these results are doubtful; see the notes after them.", "structure": {"cell": {"a": 9.016, "b": 3.976, "c": 8.61, "beta": 108.18}, "sites": [["Cu", "4i", 0.328, 0, 0.7739], ["Ag", "2a", 0, 0, 0], ["Au", "4i", 0.002, 0, 0.3252], ["Au", "4i", 0.3323, 0, 0.1088], ["Au", "4i", 0.3309, 0, 0.4415]], "relaxed_in": "r²SCAN", "starting_structure": "a calculated one from the Alexandria database"}, "values": {"filled_shells": {"Cu 3d": {"electrons_per_atom": 9.8, "centre_eV": -2.33, "lower_mark_eV": -4.0, "upper_mark_eV": -1.8}, "Ag 4d": {"electrons_per_atom": 9.9, "centre_eV": -4.76, "lower_mark_eV": -6.3, "upper_mark_eV": -2.8}, "Au 5d": {"electrons_per_atom": 9.8, "centre_eV": -4.5, "lower_mark_eV": -6.5, "upper_mark_eV": -2.3}}, "states_at_the_fermi_level_per_eV_per_atom": 0.27, "mean_states_per_eV_per_atom_in_ranges_from_the_fermi_level": {"−1.5 to 0 eV": 0.29, "−0.3 to 0 eV": 0.27, "0 to 0.3 eV": 0.28, "0 to 1.5 eV": 0.26}, "shares_at_the_fermi_level_percent": {"Au 5d": 20, "Cu 3d": 8, "Ag 4d": 2, "the rest": 70}, "states_at_the_fermi_level_per_eV_per_atom_of_its_element": {"Cu 3d": 0.1, "Ag 4d": 0.05, "Au 5d": 0.079}}, "ground_state": {"method": "r²SCAN", "program": "our DFT code", "energy_above_hull_meV_per_atom": 38, "magnetic_order": "none"}, "notes_on_the_results": {"notes": ["Within 1.5 eV of the Fermi level the density of states, per eV and atom and averaged over about 0.1 eV, is highest (0.38) at the lower end of that range. Within 1.5 eV of the Fermi level it is lowest (0.23) at +0.85 eV.", "The rest of the states lies in shells that aren't named, such as most elements' outer s, or in no orbital, as between the atoms. At the Fermi level it is so large that the named shells are a poor description. Most metals' empty p shells aren't projected on, so their neighbours' counts and shares take in part of that weight."]}, "run_times": {"this_property": ["Our DFT code, r²SCAN single point with density of states (9 atoms, 500 k-points, 2,592-point k-mesh for the density of states): 53 s on 16 vCPUs (AMD EPYC)."]}}